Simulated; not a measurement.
{"formula": "YCoIn4", "space_group": "Cmcm", "property": "altermagnetism and spin splitting", "method": {"name": "r²SCAN", "program": "dft", "known_error": "Its classing of a given order agreed with a second analysis for all 137 antiferromagnets in our tests, so it is as sure as the calculated order and structure."}, "notes": ["In the calculated order, spins are opposed in half of the Co–Co pairs at 4.31 Å and in all at 4.37 Å. The real crystal's pattern can be another.", "The remaining notes are on the crystal's structure and ground state.", "r²SCAN puts the magnetic metals Cr, Fe and Co too low in energy beside many of their compounds, so one that has been made can seem unstable, most of all where that element is among its competing phases."], "caution": "The crystal's structure or ground state is in some doubt; see the notes after the results.", "structure": {"cell": {"a": 4.367, "b": 16.472, "c": 7.284}, "sites": [["Y", "4c", 0, 0.3724, 0.25], ["Co", "4c", 0, 0.7277, 0.25], ["In", "4a", 0, 0, 0], ["In", "4c", 0, 0.5717, 0.25], ["In", "8f", 0, 0.1868, 0.0481]], "relaxed_in": "r²SCAN", "starting_structure": "a guess, made by putting other elements into a known structure and scaling its cell"}, "values": {"is_altermagnet": false, "largest_spin_moment_within_a_sphere_μB": 0.99}, "ground_state": {"method": "r²SCAN", "program": "dft", "energy_above_hull_meV_per_atom": 72, "magnetic_order": "antiferromagnetic"}, "notes_on_the_results": {"notes": ["It isn't an altermagnet, since a translation takes one spin's atoms to the other's, which makes the two spins' bands the same at every k-point. None of the orders that were searched is one.", "The remaining notes are on the crystal's structure and ground state.", "Only some starts reach its moments, and DFT often gives such a metal moments that the real one lacks, so this one's may not be real."]}}